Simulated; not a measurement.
{"material": "Er₃Si₅ on InAlP₂(110)", "family": "semiconductors under one contact", "design": {"semiconductor": "InAlP2", "face": "(110)", "contact": "Er3Si5"}, "name": "Er₃Si₅ on InAlP₂(110)", "semiconductor": "InAlP2", "semiconductor_face": "(110)", "contact": "Er3Si5", "contact_structure": "AlB₂ type with ordered vacancies", "contact_space_group": "P-62m", "spin": "none, so any magnetic order is left out", "terminating_element": null, "segregated_element": null, "method": "Periodic cells of alternating semiconductor and contact, each with two interfaces and its own orientation of the contact, which takes the strain. The learned potential PET-MAD chose each cell's endings and arrangement. Our DFT code then relaxed all but the semiconductor's middle in r²SCAN (PAW, 480 eV). A barrier joins r²SCAN's Fermi level to the bulk's HSE06 band edges through the electrostatic potential in that middle, with spin–orbit coupling in the valence edge. It and the interface energy are means of the cell's two interfaces. The interface energy is against the bulk semiconductor and the strained contact, whose strain energy is the learned potential's, at the chemical potentials given, which are in the middle of any range that is left free, and against the pure element for any added atoms. That with no reservoir has each cell at the potentials that favour it least, of those that the two crystals allow with the difference between the two mixed elements held as given. A relaxation has settled once its forces are under 0.12 eV/Å and the next step promises under 0.03 eV, or once they are under 0.35 eV/Å and two steps have gained under 0.03 eV.", "check_against_measurements": {"summary": "The calculated electron barriers were compared with 84 published values, for cleanly laid metals and a few silicides on 16 semiconductors, and their difference between two semiconductors under one contact was 0.42 eV off (root mean square), or 0.38 eV without two partly finished cases. Diamond, SiC, GaN and ZnO were then set aside, as their barriers had been 0.6 to 1.2 eV off in separate checks of changing the contact, and on the other eleven it was 0.30 eV off, against 0.58 eV for predicting none, with barriers that were 0.16 eV too low on average, and nearly 0.4 eV on ZnS, ZnTe and CdTe. The difference between two contacts on one III–V crystal was worse than predicting none, and so was that between two nitrides or other such compounds on Si or Ge. On Ge, counting a later comparison, six of the seven contacts that were calculated under 0.35 eV measure 0.49 to 0.60. The ordered alloys, InAs, GaSb, AlSb, AlP, BP, BAs, BeTe, CdSe, the polar faces of CdS, compound contacts on any of these but Si and Ge, hole barriers, interface energies and the effect of changing the face are unchecked.", "properties": {"electron barrier": {"bar": "missed, with an error in a change of 0.42 eV, against a bar of 0.40 and 1.50 for predicting no change, once two partly finished cases are counted", "least_change_taken_as_resolved": "0.45 eV"}}, "failed": {"a barrier's change between two contacts on one III–V crystal": "an error in a change of 0.22 eV, against a bar of 0.40 and 0.17 for predicting no change", "a barrier's change between two nitrides or other such compounds on Si or Ge": "an error in a change of 0.36 eV, against a bar of 0.40 and 0.26 for predicting no change"}}, "known_limit": "Where our DFT code holds a lanthanide's 4f shell in the core, it uses pslibrary's PAW files with an added f projector. That projector was set by agreement with VASP, so a repeat in VASP isn't wholly independent.", "notes": ["the 4f electrons of Er are held in the core, as for a trivalent atom", "every interface is clean and at 0 K; the search lets the outer 3 to 4 Å of each crystal mix, which for a reactive metal can take up most or all of the contact, as that may be only 11 Å thick", "the search is short and can miss the lowest arrangement, and the barriers have no image lowering or band bending", "the k-mesh is shifted to leave out the zone's centre, so states at a band's very edge aren't sampled; a negative barrier means that the Fermi level lies in the band, and its size is rough", "VASP supplied the band edges' small steps from the k-mesh to the true extrema, and the spin–orbit shift", "the learned potential was given Y in place of Er", "the two mixed elements' chemical potentials differ as the energies of formation of InP and AlP do, or as nearly as the contact allows", "InAlP₂ is an ordered crystal, which stands for the alloy with equal parts"], "caution": "Some of these results are doubtful; see the notes after them.", "electron_barrier_eV": 1.08, "hole_barrier_eV": 1.16, "hse06_band_gap_eV": 2.23, "interface_energy_J_per_m2": -0.18, "interface_energy_with_no_reservoir_J_per_m2": 0.49, "values_are": "means over the cells", "cells_without_a_result": 0, "barrier_standard_error_eV": 0.28, "barrier_standard_error_is": "from the difference between a cell's two interfaces", "chemical_potentials_against_the_elements_eV": {"In": -0.36, "Al": -1.1, "P": -0.36, "Er": -0.93, "Si": -0.56}, "cells": [{"contact_face": "(11-20)", "contact_strains_percent": [0.7, -2.6], "area_angstrom2": 91.3, "formula": "Al24Er26In28P54Si31", "electron_barrier_eV": 1.08, "hole_barrier_eV": 1.16, "interface_energy_J_per_m2": -0.18, "rough_electron_barriers_at_the_semiconductors_upper_and_lower_faces_from_the_field_in_its_middle_eV": [1.36, 0.79], "k_mesh": [4, 2, 1], "largest_force_eV_per_angstrom": 0.099, "relaxation_settled": true, "thickest_mixed_layer_angstrom": 0.0, "contact_atoms": 57, "contact_atoms_over_3.6_angstrom_from_the_semiconductors": 34, "structure_from_the_learned_potential": {"lattice_angstrom": [[8.024, 0.0, 0.0], [0.0, 11.384, 0.0], [-0.019, -4.276, 39.626]], "species": ["Si", "Si", "Si", "Si", "Si", "Si", "Si", "Si", "Si", "Er", "Er", "Er", "Er", "Er", "Er", "Er", "Er", "In", "In", "In", "In", "P", "P", "P", "P", "P", "P", "P", "P", "Al", "Al", "Al", "Al", "In", "In", "In", "In", "P", "P", "P", "P", "Al", "P", "Al", "P", "Al", "P", "Al", "P", "In", "In", "In", "In", "P", "P", "P", "P", "Al", "P", "Al", "P", "Al", "P", "Al", "P", "In", "In", "In", "In", "P", "P", "P", "P", "Al", "P", "Al", "P", "Al", "P", "Al", "P", "In", "In", "In", "In", "P", "P", "P", "P", "Al", "P", "Al", "P", "Al", "P", "Al", "P", "P", "P", "P", "P", "In", "In", "In", "In", "Al", "Al", "P", "P", "Al", "Al", "P", "P", "In", "In", "P", "P", "P", "P", "In", "In", "P", "P", "Er", "Er", "Er", "Er", "Er", "Er", "Si", "Si", "Si", "Si", "Si", "Si", "Si", "Si", "Si", "Si", "Er", "Er", "Er", "Er", "Er", "Er", "Si", "Si", "Si", "Si", "Si", "Si", "Si", "Si", "Si", "Si", "Er", "Er", "Er", "Er", "Er", "Er", "Si", "Si"], "cartesian_positions_angstrom": [[6.024, 6.014, -17.006], [6.027, 9.887, -16.97], [2.017, 9.686, -16.877], [2.014, 6.284, -16.826], [2.015, 4.183, -15.752], [6.028, 4.126, -15.65], [2.015, 0.313, -15.535], [6.029, 7.919, -15.691], [6.025, 0.339, -15.436], [3.995, 2.312, -14.758], [0.035, 2.311, -14.758], [4.006, 9.71, -14.777], [0.028, 9.709, -14.774], [4.033, 6.024, -14.698], [8.021, 6.027, -14.694], [2.018, 11.523, -12.55], [6.027, 11.527, -12.535], [2.018, 7.973, -12.541], [6.024, 3.218, -12.387], [2.013, 3.203, -12.35], [6.047, 7.91, -12.401], [4.015, 4.752, -12.182], [8.032, 4.75, -12.179], [4.025, 9.858, -11.858], [0.01, 9.864, -11.855], [2.013, 7.015, -10.126], [2.014, 1.346, -10.108], [6.025, 1.348, -10.105], [6.026, 6.983, -10.015], [4.011, 5.718, -10.026], [0.015, 5.715, -10.024], [4.021, 11.356, -9.92], [0.006, 11.36, -9.918], [2.009, 8.501, -8.081], [6.022, 8.529, -8.042], [6.022, 2.858, -8.025], [2.011, 2.85, -8.022], [4.012, 4.392, -8.037], [0.011, 4.39, -8.036], [4.009, 10.058, -7.969], [0.012, 10.058, -7.969], [0.0, 0.0, -6.018], [6.018, 6.986, -6.018], [0.0, 5.692, -6.018], [6.018, 1.294, -6.018], [4.012, 0.0, -6.018], [2.006, 6.986, -6.018], [4.012, 5.692, -6.018], [2.006, 1.294, -6.018], [6.018, 8.538, -4.012], [6.018, 2.846, -4.012], [2.006, 8.538, -4.012], [2.006, 2.846, -4.012], [0.0, 10.09, -4.012], [0.0, 4.398, -4.012], [4.012, 10.09, -4.012], [4.012, 4.398, -4.012], [0.0, 0.0, -2.006], [6.018, 6.986, -2.006], [0.0, 5.692, -2.006], [6.018, 1.294, -2.006], [4.012, 0.0, -2.006], [2.006, 6.986, -2.006], [4.012, 5.692, -2.006], [2.006, 1.294, -2.006], [6.018, 8.538, 0.0], [6.018, 2.846, 0.0], [2.006, 8.538, 0.0], [2.006, 2.846, 0.0], [0.0, 10.09, 0.0], [0.0, 4.398, 0.0], [4.012, 10.09, 0.0], [4.012, 4.398, 0.0], [0.0, 0.0, 2.006], [6.018, 6.986, 2.006], [0.0, 5.692, 2.006], [6.018, 1.294, 2.006], [4.012, 0.0, 2.006], [2.006, 6.986, 2.006], [4.012, 5.692, 2.006], [2.006, 1.294, 2.006], [6.018, 8.538, 4.012], [6.018, 2.846, 4.012], [2.006, 8.538, 4.012], [2.006, 2.846, 4.012], [0.0, 10.09, 4.012], [0.0, 4.398, 4.012], [4.012, 10.09, 4.012], [4.012, 4.398, 4.012], [0.0, 0.0, 6.018], [6.018, 6.986, 6.018], [0.0, 5.692, 6.018], [6.018, 1.294, 6.018], [4.012, 0.0, 6.018], [2.006, 6.986, 6.018], [4.012, 5.692, 6.018], [2.006, 1.294, 6.018], [4.008, 4.367, 8.013], [-0.004, 4.367, 8.013], [-0.004, 10.136, 8.042], [4.007, 10.136, 8.042], [6.012, 8.581, 8.014], [2.0, 8.581, 8.014], [6.014, 2.806, 8.05], [2.002, 2.806, 8.051], [4.004, 5.757, 9.956], [-0.008, 5.756, 9.956], [1.999, 7.016, 9.971], [6.011, 7.016, 9.97], [4.005, 11.306, 10.152], [-0.006, 11.307, 10.152], [6.011, 1.272, 10.1], [2.0, 1.273, 10.1], [6.01, 3.065, 11.888], [1.998, 3.064, 11.889], [-0.008, 4.697, 12.078], [4.005, 4.697, 12.078], [4.006, 9.964, 12.124], [-0.007, 9.964, 12.123], [2.0, 8.343, 12.166], [6.012, 8.341, 12.166], [6.006, 1.775, 14.142], [1.995, 1.776, 14.141], [8.013, 3.622, 14.63], [4.001, 3.623, 14.63], [4.007, 7.372, 14.544], [8.012, 7.372, 14.544], [4.004, 11.295, 14.586], [8.011, 11.295, 14.586], [1.997, 9.333, 15.608], [6.008, 9.331, 15.622], [6.005, 5.48, 15.714], [1.993, 5.475, 15.701], [1.999, 3.335, 16.818], [6.011, 3.32, 16.8], [1.997, 11.34, 16.927], [6.008, 11.33, 16.946], [1.997, 7.416, 16.971], [6.008, 7.421, 16.998], [8.025, 9.352, 17.922], [3.991, 9.352, 17.923], [8.021, 1.669, 18.189], [3.995, 1.669, 18.19], [8.02, 5.528, 18.061], [3.994, 5.528, 18.06], [1.994, 3.665, 19.18], [6.006, 3.67, 19.158], [1.996, 7.794, 19.365], [6.008, 7.878, 19.402], [1.997, 10.925, 19.353], [6.009, 10.846, 19.372], [1.995, 5.642, 20.379], [6.006, 5.678, 20.308], [1.996, 1.683, 20.411], [6.008, 1.644, 20.304], [7.982, 3.672, 21.478], [4.033, 3.672, 21.475], [8.034, 7.446, 21.559], [3.981, 7.446, 21.559], [8.027, 11.225, 21.562], [3.989, 11.226, 21.562], [1.993, 9.309, 22.566], [6.006, 9.295, 22.578]]}, "structure_relaxed_in_r2scan": {"lattice_angstrom": [[8.024, 0.0, 0.0], [0.0, 11.384, 0.0], [-0.02, -4.238, 39.434]], "species": ["Si", "Si", "Si", "Si", "Si", "Si", "Si", "Si", "Si", "Er", "Er", "Er", "Er", "Er", "Er", "Er", "Er", "In", "In", "In", "In", "P", "P", "P", "P", "P", "P", "P", "P", "Al", "Al", "Al", "Al", "In", "In", "In", "In", "P", "P", "P", "P", "Al", "P", "Al", "P", "Al", "P", "Al", "P", "In", "In", "In", "In", "P", "P", "P", "P", "Al", "P", "Al", "P", "Al", "P", "Al", "P", "In", "In", "In", "In", "P", "P", "P", "P", "Al", "P", "Al", "P", "Al", "P", "Al", "P", "In", "In", "In", "In", "P", "P", "P", "P", "Al", "P", "Al", "P", "Al", "P", "Al", "P", "P", "P", "P", "P", "In", "In", "In", "In", "Al", "Al", "P", "P", "Al", "Al", "P", "P", "In", "In", "P", "P", "P", "P", "In", "In", "P", "P", "Er", "Er", "Er", "Er", "Er", "Er", "Si", "Si", "Si", "Si", "Si", "Si", "Si", "Si", "Si", "Si", "Er", "Er", "Er", "Er", "Er", "Er", "Si", "Si", "Si", "Si", "Si", "Si", "Si", "Si", "Si", "Si", "Er", "Er", "Er", "Er", "Er", "Er", "Si", "Si"], "cartesian_positions_angstrom": [[6.026, 5.999, -16.908], [6.026, 9.835, -16.863], [2.014, 9.622, -16.77], [2.014, 6.206, -16.774], [2.015, 4.112, -15.651], [6.027, 4.075, -15.609], [2.015, 0.3, -15.519], [6.026, 7.882, -15.538], [6.028, 0.329, -15.427], [3.995, 2.266, -14.736], [0.035, 2.267, -14.735], [4.015, 9.714, -14.712], [0.015, 9.712, -14.711], [4.04, 5.991, -14.687], [8.012, 5.993, -14.684], [2.017, 11.518, -12.524], [6.026, 11.505, -12.521], [2.016, 7.96, -12.561], [6.024, 3.146, -12.364], [2.015, 3.162, -12.36], [6.044, 7.979, -12.44], [4.02, 4.721, -12.204], [8.03, 4.717, -12.203], [4.011, 9.888, -11.855], [0.021, 9.894, -11.853], [2.011, 7.006, -10.137], [2.015, 1.358, -10.095], [6.024, 1.351, -10.096], [6.024, 6.984, -10.049], [4.013, 5.713, -10.052], [0.011, 5.71, -10.051], [4.013, 11.373, -9.929], [0.015, 11.377, -9.928], [2.01, 8.498, -8.087], [6.022, 8.525, -8.054], [6.021, 2.866, -8.016], [2.01, 2.864, -8.012], [4.013, 4.403, -8.046], [0.007, 4.402, -8.045], [4.009, 10.062, -7.981], [0.011, 10.063, -7.981], [0.0, 0.0, -6.018], [6.018, 6.986, -6.018], [0.0, 5.692, -6.018], [6.018, 1.294, -6.018], [4.012, 0.0, -6.018], [2.006, 6.986, -6.018], [4.012, 5.692, -6.018], [2.006, 1.294, -6.018], [6.018, 8.538, -4.012], [6.018, 2.846, -4.012], [2.006, 8.538, -4.012], [2.006, 2.846, -4.012], [0.0, 10.09, -4.012], [0.0, 4.398, -4.012], [4.012, 10.09, -4.012], [4.012, 4.398, -4.012], [0.0, 0.0, -2.006], [6.018, 6.986, -2.006], [0.0, 5.692, -2.006], [6.018, 1.294, -2.006], [4.012, 0.0, -2.006], [2.006, 6.986, -2.006], [4.012, 5.692, -2.006], [2.006, 1.294, -2.006], [6.018, 8.538, 0.0], [6.018, 2.846, 0.0], [2.006, 8.538, 0.0], [2.006, 2.846, 0.0], [0.0, 10.09, 0.0], [0.0, 4.398, 0.0], [4.012, 10.09, 0.0], [4.012, 4.398, 0.0], [0.0, 0.0, 2.006], [6.018, 6.986, 2.006], [0.0, 5.692, 2.006], [6.018, 1.294, 2.006], [4.012, 0.0, 2.006], [2.006, 6.986, 2.006], [4.012, 5.692, 2.006], [2.006, 1.294, 2.006], [6.018, 8.538, 4.012], [6.018, 2.846, 4.012], [2.006, 8.538, 4.012], [2.006, 2.846, 4.012], [0.0, 10.09, 4.012], [0.0, 4.398, 4.012], [4.012, 10.09, 4.012], [4.012, 4.398, 4.012], [0.0, 0.0, 6.018], [6.018, 6.986, 6.018], [0.0, 5.692, 6.018], [6.018, 1.294, 6.018], [4.012, 0.0, 6.018], [2.006, 6.986, 6.018], [4.012, 5.692, 6.018], [2.006, 1.294, 6.018], [4.008, 4.36, 8.021], [-0.004, 4.36, 8.021], [-0.004, 10.121, 8.049], [4.008, 10.121, 8.049], [6.013, 8.565, 8.033], [2.002, 8.565, 8.032], [6.014, 2.801, 8.059], [2.002, 2.801, 8.058], [4.004, 5.742, 9.973], [-0.007, 5.742, 9.973], [1.999, 7.009, 10.006], [6.011, 7.008, 10.008], [4.005, 11.295, 10.158], [-0.007, 11.295, 10.158], [6.011, 1.262, 10.113], [1.999, 1.263, 10.111], [6.008, 3.046, 11.911], [1.996, 3.045, 11.91], [-0.009, 4.664, 12.102], [4.002, 4.664, 12.102], [4.002, 9.964, 12.159], [-0.009, 9.964, 12.159], [1.996, 8.332, 12.226], [6.008, 8.337, 12.223], [6.007, 1.778, 14.195], [1.995, 1.774, 14.19], [8.016, 3.612, 14.637], [3.998, 3.612, 14.637], [4.004, 7.384, 14.563], [8.01, 7.384, 14.563], [4.002, 11.298, 14.575], [8.012, 11.298, 14.574], [1.995, 9.364, 15.581], [6.007, 9.358, 15.595], [6.006, 5.492, 15.664], [1.994, 5.488, 15.658], [1.995, 3.395, 16.828], [6.006, 3.379, 16.807], [1.994, 11.355, 16.918], [6.006, 11.347, 16.935], [1.995, 7.435, 16.936], [6.006, 7.438, 16.964], [8.025, 9.366, 17.891], [3.988, 9.366, 17.891], [8.018, 1.687, 18.153], [3.994, 1.687, 18.152], [8.018, 5.537, 18.036], [3.994, 5.537, 18.036], [1.994, 3.68, 19.15], [6.006, 3.683, 19.131], [1.994, 7.802, 19.328], [6.006, 7.892, 19.355], [1.994, 10.912, 19.317], [6.006, 10.848, 19.316], [1.994, 5.656, 20.33], [6.006, 5.702, 20.24], [1.994, 1.674, 20.318], [6.006, 1.637, 20.212], [7.976, 3.676, 21.393], [4.036, 3.676, 21.393], [8.032, 7.415, 21.52], [3.979, 7.415, 21.519], [8.019, 11.285, 21.504], [3.992, 11.285, 21.504], [1.993, 9.329, 22.399], [6.006, 9.303, 22.4]]}}], "notes_on_the_results": {"notes": ["a negative interface energy may mean that the two crystals gain by reacting, or may come from where a free chemical potential was put in its range. The barrier is that of the arrangements found, and another search could give a different one", "the search could add or remove atoms at the chemical potentials given, as if from a reservoir, and the interface energy includes what that gained; had the two crystals been their only source, with pure elements left over or the alloy's proportions shifted, the same cells would give 0.49 J/m², or less if those elements reacted in turn"]}, "run_times": ["structure search with the learned potential PET-MAD (163 atoms): 490 s on 16 vCPUs (Intel Xeon).", "r²SCAN relaxation in our DFT code (163 atoms): 159 s on 16 vCPUs (AMD EPYC).", "r²SCAN single point in our DFT code (163 atoms): 573 s on 16 vCPUs (AMD EPYC)."]}